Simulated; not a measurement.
{"formula": "Zr5TiIn6", "space_group": "Immm", "property": "Bader charges", "method": {"name": "r²SCAN, with Bader's analysis of the density", "program": "our DFT code", "known_error": "In our tests on over 100 crystals, our DFT code's and VASP's mean charges of an element differed by 0.01 e in the median, and by about 0.3 e at most, in perchlorates, where our DFT code's match a calculation with all the electrons."}, "notes": ["A Bader charge is not an oxidation state: in a salt it's usually smaller, and in an alloy it also counts how the atoms share the space.", "Our own script averages the atoms' charges, and gives any maximum of the density on a bond between two like atoms of a non-metal or metalloid to those atoms.", "Electrons between the atoms, as in an electride, count as an atom's unless the density has a maximum there.", "The remaining notes are on the crystal's structure and ground state.", "r²SCAN can give a metal moments that are too large, or that the real one lacks, and can choose the wrong order."], "values": {"mean_charges_e": {"Zr": 0.87, "Ti": 0.84, "In": -0.87}, "mean_basin_volumes_Å3": {"Zr": 18.3, "Ti": 14.7, "In": 25.3}}, "structure": {"cell": {"a": 4.398, "b": 8.885, "c": 13.221}, "sites": [["Zr", "2a", 0, 0, 0], ["Zr", "4i", 0, 0, 0.3375], ["Zr", "4j", 0.5, 0, 0.1666], ["Ti", "2d", 0.5, 0, 0.5], ["In", "4h", 0, 0.2476, 0.5], ["In", "8l", 0, 0.2512, 0.1654]], "relaxed_in": "r²SCAN", "starting_structure": "a calculated one from the Alexandria database"}, "ground_state": {"method": "r²SCAN", "program": "our DFT code", "energy_above_hull_meV_per_atom": 8, "magnetic_order": "antiferromagnetic"}, "run_times": {"this_property": ["Our DFT code, r²SCAN single point with Bader charges (24 atoms, 200 k-points, spin-polarised): 2.2 min on 16 vCPUs (AMD EPYC)."]}}